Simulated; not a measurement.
{"material": "amorphous C₅₈Si₄₂ at 2.582 g/cm³", "nominal_atomic_percent": {"C": 58.0, "Si": 42.0}, "how_its_cells_were_made": "Learned potentials (NEPs) cooled 6 melts of about 100 atoms (starting temperature 3600 to 4100 K) at 7.9 to 9 K/ps, at the stated density. Of several coolings of each, the amorphous one of lowest energy was annealed by the learned potential PET-MAD. The amorphous ones were 6 from the NEP fitted to PBEsol. VASP, in r²SCAN+rVV10 without spin, then relaxed each glass's atoms at 0 K. Springs hindered gas molecules from forming while it was hot. The density is an input. So fast a quench leaves far more dangling bonds than a real film has, and the composition may really crystallise or unmix.", "cell": "Number 1 of 6. One cell's values scatter about the glass's.", "atoms_in_the_cell": {"C": 58, "Si": 42}, "structure": {"method": "A learned potential's quench, last relaxed in r²SCAN+rVV10 by our DFT code.", "cubic_cell_side_angstrom": 10.646, "positions_angstrom": {"C": [[5.19, 4.89, 0.42], [7.65, 7.04, 10.59], [9.95, 5.53, 4.65], [4.33, 9.95, 2.47], [5.06, 3.83, 3.44], [4.55, 10.1, 9.21], [6.94, 9.1, 1.29], [6.36, 1.54, 0.3], [4.34, 1.16, 5.01], [8.58, 0.25, 5.45], [2.97, 7.03, 1.02], [7.89, 8.78, 2.41], [8.77, 7.73, 2.31], [7.56, 3.26, 5.09], [2.36, 4.66, 3.68], [10.19, 8.25, 5.39], [3.34, 2.48, 1.32], [6.76, 8.26, 0.2], [6.05, 9.2, 5.28], [7.85, 3.74, 9.48], [6.62, 3.48, 6.34], [9.68, 0.99, 10.06], [1.23, 10.47, 6.15], [2.64, 5.53, 8.62], [10.33, 6.84, 0.26], [0.99, 9.51, 10.56], [2.37, 1.58, 0.9], [2.54, 8.06, 6.74], [8.68, 5.42, 1.52], [9.57, 0.24, 2.52], [0.05, 2.44, 4.48], [8.84, 6.83, 1.01], [7.59, 4.89, 2.35], [3.08, 1.46, 4.29], [9.31, 6.38, 7.91], [7.83, 3.46, 2.42], [4.55, 2.47, 9.12], [7.33, 6.29, 5.45], [9.56, 4.4, 1.26], [4.96, 7.0, 8.76], [7.31, 8.91, 8.09], [3.2, 10.24, 8.95], [4.2, 5.41, 6.26], [9.08, 3.11, 1.76], [2.14, 8.55, 3.49], [1.07, 7.63, 2.77], [4.19, 2.84, 7.88], [9.35, 2.93, 7.3], [6.49, 1.02, 7.58], [1.59, 3.31, 6.54], [1.24, 5.6, 8.9], [6.22, 6.07, 8.38], [4.97, 6.74, 3.4], [0.42, 4.42, 9.16], [1.28, 1.09, 1.77], [6.6, 0.79, 3.26], [0.42, 1.25, 9.13], [0.53, 9.02, 9.09]], "Si": [[1.54, 1.62, 5.46], [5.27, 10.42, 4.17], [5.26, 2.05, 6.52], [5.63, 0.97, 9.26], [6.21, 7.56, 4.66], [0.38, 5.08, 0.44], [4.81, 2.99, 0.24], [10.39, 1.84, 2.73], [3.8, 8.07, 2.54], [0.01, 7.16, 9.08], [7.78, 7.23, 8.56], [1.61, 8.69, 5.34], [3.1, 4.19, 7.32], [7.12, 10.08, 6.65], [10.02, 10.0, 6.16], [6.73, 5.26, 9.99], [0.76, 4.2, 4.84], [8.17, 4.95, 4.42], [6.09, 5.28, 6.66], [10.47, 0.05, 0.94], [8.23, 2.23, 0.03], [5.76, 8.68, 9.16], [9.95, 10.4, 8.58], [1.97, 9.4, 7.78], [3.56, 6.8, 7.44], [0.44, 2.8, 8.07], [5.67, 5.24, 2.29], [4.07, 5.27, 4.41], [6.61, 2.64, 3.58], [10.1, 7.39, 3.67], [9.09, 2.19, 5.54], [2.57, 10.59, 2.96], [1.97, 0.53, 10.0], [5.98, 0.1, 1.61], [7.56, 2.68, 7.81], [3.94, 6.16, 10.21], [9.29, 6.71, 6.05], [1.91, 5.84, 2.19], [8.2, 10.4, 3.56], [3.36, 3.08, 3.1], [1.16, 7.93, 0.92], [9.29, 4.53, 8.45]]}}, "density": {"method": "It's an input.", "g_per_cm3": 2.58}, "pressure": {"method": "The static pressure at that density, in r²SCAN+rVV10 by our DFT code.", "known_error": "It was within 1.5 GPa of VASP's in 19 films. It depends on the quench, and isn't a prediction of a deposited film's stress.", "caution": "Some of these results are doubtful; see the notes after them.", "gpa": -12.1, "notes_on_the_results": {"caution": ["At this density the quenched network is strongly stretched, so the values below aren't those of a film that is free of stress."]}}, "thermal_conductivity": {"method": "Calculated by the harmonic theory of Allen and Feldman, in r²SCAN+rVV10 without spin, by our plane-wave PAW DFT code. That relaxed the cell's atoms again at its volume, to 0.003 eV/Å, and found its force constants by perturbation theory, at 500 eV and the k-point (¼, ¼, ¼). They were interpolated to 4×4×4 wavevectors. The long-ranged forces of the Born charges are left out in this cell, where the filled and empty levels at that k-point, which may be a defect's, lie within 0.5 eV, and the levels there are smeared by 0.05 eV. A mode's diffusivity sums its couplings to the others by the heat flux, and we gave that sum's delta function a Gaussian's standard deviation of 1.7 meV, which is four spacings of the lower half of the modes. The modes have Bose–Einstein statistics, and the structure is frozen at every temperature. Anharmonicity, the long free paths of sound waves, any electrons' heat and a film's interfaces are left out.", "known_error": "It failed its check, and can read far too low. For 17 films of silicon nitride, silicon and carbon at room temperature, it gave a median 0.7 of the measured value, and 0.4 to 1.0 for eight in ten. It told them apart no better than one constant does. Hydrogenated silicon came out at a third of the measured value, and a bulk diamond-like carbon at under a tenth. Three carbon films read 0.8 to 1.5 at room temperature, and 0.4 to 0.9 at 100 K.", "cautions": ["Some of these results are doubtful; see the notes after them."], "at_300_k_w_per_m_k": 1.32, "along_x_y_and_z_at_300_k_w_per_m_k": [1.28, 1.33, 1.35], "by_temperature_w_per_m_k": {"100 K": 0.559, "150 K": 0.867, "200 K": 1.08, "250 K": 1.22, "300 K": 1.32, "400 K": 1.43, "500 K": 1.5, "600 K": 1.53}, "notes_on_the_results": {"cautions": ["In this cell, halving or doubling the Gaussian changes the value at 300 K by 16%.", "In this cell, halving or doubling the Gaussian changes the value at 100 K by 31%."]}}, "run_times": ["r²SCAN+rVV10 relaxation, perturbation theory and Allen–Feldman sums in our DFT code (100 atoms): 449 s on 16 vCPUs (AMD EPYC)."]}